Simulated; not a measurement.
{"formula": "Ba2Au6GaSi", "space_group": "Fm-3m", "property": "optical response and colour of a metal", "method": {"name": "r²SCAN", "program": "dft", "known_error": "In our tests on 21 metals, its reflectance near 633 nm missed the measured one by 4 percentage points in the median, but by 19 to 28 in copper, TiN and AuAl₂, and in an earlier test by 38 in VN."}, "notes": ["The spectrum is that of independent particles, without local fields or spin–orbit coupling. The free electrons' damping isn't calculated, but taken as 0.1 eV. The transitions between bands are smeared by 0.1 eV, and their lifetimes, which would smooth peaks and dips, are left out.", "A reflectance is a flat surface's at normal incidence, and the colour is that of its mirror reflection in daylight. They and ε are means over polarisations. The film is free-standing and has that mean ε, and the sunlight is AM1.5G. The sphere is far smaller than the wavelength, and a value for a range is a mean over photon energy. The dip is the lowest clear local minimum from 390 to 750 nm, and its place is only rough.", "r²SCAN puts the filled d bands of Au too high, so any transitions from them begin too low, in a true metal by some tenths of an eV.", "The lowest plasmon is taken as the first energy at which ε₁ rises through zero with an ε₂ under 2, or under 5 if that zero is sharp. The strongest peak of energy loss can lie far higher. Over 8 eV ε₁ often grazes zero, so the plasmon can be many eV wide, and another zero could have counted. Its energy hasn't been tested against measurement."], "values": {"unscreened_plasma_energy_of_free_electrons_eV": 4.77, "lowest_plasmon_eV": 10.63, "interband_onset_eV": null, "reflectance_percent": {"450 nm": 37, "550 nm": 28, "633 nm": 49, "650 nm": 53}, "permittivity_at_633_nm": {"ε1": -3.2, "ε2": 5.8}, "dip_in_reflectance": {"wavelength_nm": 520, "reflectance_percent": 26}, "interband_ε2": {"0.5 eV": 58, "0.75 eV": 65, "1 eV": 24, "1.25 eV": 11, "1.5 eV": 7.2, "2 eV": 5.5, "3 eV": 16, "5 eV": 4.9}, "plasmonic_quality_−ε1/ε2_at_633_nm": 0.55, "colour_CIELAB": {"L*": 64, "a*": 21, "b*": -4, "C*": 22}, "sunlight_absorbed_by_an_opaque_piece_percent": 39, "daylight_through_a_10_nm_film_percent": 58, "absorption_of_a_small_sphere_in_water_um2_per_um3": {"400 to 700 nm": 23, "700 to 1350 nm": 7.2}, "mean_interband_ε2_from_800_to_2500_nm": 31}, "structure": {"cell": {"a": 9.962}, "sites": [["Ba", "8c", 0.25, 0.25, 0.25], ["Au", "24e", 0.2545, 0, 0], ["Ga", "4a", 0, 0, 0], ["Si", "4b", 0.5, 0.5, 0.5]], "relaxed_in": "r²SCAN", "starting_structure": "a calculated one from the Alexandria database"}, "ground_state": {"method": "r²SCAN", "program": "dft", "energy_above_hull_meV_per_atom": 92, "magnetic_order": "none"}, "notes_on_the_results": {"notes": ["The mean ε₁ first rises through zero at 2.20 eV, but with an ε₂ of 5.0 that is too damped to count as a plasmon. The lowest zero that is sharp, or has little loss, is the plasmon at 10.63 eV.", "Up to 8 eV, the mean ε₂ of the transitions between bands has a local peak of 18 at 3.1 eV. It is already over 1 at 0.3 eV, the lowest energy that is looked at, so no onset is given. A clear window, in which it stays under 1 just above the plasmon, is looked for only where the plasmon lies under 5 eV.", "Between 0.5 and 5 eV, a small sphere of it in water absorbs with its most prominent peak at 2.08 eV, where its cross-section for each volume is 38 μm² per μm³ and ε is −1.9 + 5.4i. By 5 eV that cross-section has risen further, to 71. The sphere's plasmon needs ε₁ near −3.5 and a small ε₂."]}, "run_times": {"this_property": ["r²SCAN single point with independent-particle optics (10 atoms, 6×6×6 k-mesh, 156 bands, k·p interpolation between the k-points): 51 s on 4 vCPUs (AMD EPYC)."]}}